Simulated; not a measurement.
{"formula": "Al8C3N4", "space_group": "R-3m", "property": "dilute substitutional solute", "of": {"solute": "P"}, "method": {"name": "r²SCAN supercell, relaxed in a fixed cell and corrected for its strain", "program": "dft", "known_error": "In pure non-magnetic metals, plain r²SCAN missed 22 measured heats of solution by 0.13 eV on average and up to 0.5, 32 changes of volume by 0.6 Å³ and up to 3.8, with transition metals' the worst, and 18 bindings with a vacancy by 0.07 eV and up to 0.2, and all three heats at saturation were 0.3 to 0.7 eV too high; no compound was checked."}, "notes": ["One atom of P took the place of one of Al or N or C in a supercell of 105 atoms that repeats every 8.5 Å, and the atoms were relaxed in the fixed cell. Each of eight unlike sites was calculated.", "An element's sites are numbered in the order in which the structure lists them."], "structure": {"cell": {"a": 3.213, "c": 55.348}, "sites": [["Al", "6c", 0, 0, 0.0627], ["Al", "6c", 0, 0, 0.1501], ["Al", "6c", 0, 0, 0.2252], ["Al", "6c", 0, 0, 0.3158], ["C", "3a", 0, 0, 0], ["C", "6c", 0, 0, 0.1901], ["N", "6c", 0, 0, 0.0958], ["N", "6c", 0, 0, 0.2826]], "relaxed_in": "r²SCAN", "starting_structure": "a measured one from the Crystallography Open Database"}, "values": {"heat_of_solution_from_its_element_eV": null, "heat_of_solution_at_saturation_eV": null, "change_of_volume_Å3_per_solute_atom": null}, "ground_state": {"method": "r²SCAN", "program": "dft", "energy_above_hull_meV_per_atom": 116, "magnetic_order": "none"}, "notes_on_the_results": {"notes": ["With the P on Al2, a check fails. It seems to shift the Fermi level of so small a supercell, which can make its energy far too high. So the numbers below are only as calculated, and none counts as a value.", "Its heat of solution on Al2 is −1.87 eV, counted from black P (space group Cmce; measured enthalpies usually start from red P or else from white P, which lies higher), so dissolving it gives off heat. By these energies the host lies above a mixture of other phases, and so can't grow in equilibrium. The conditions that those would set stand in for its growth, and of them the one that favours the solute most is taken, with a chemical potential, counted from the element at 0 K, of −0.39 eV for Al, in equilibrium with elemental C and solid Al₄C₃ from the Materials Project. The heat would be −0.21 eV on N1, −0.16 eV on N2, 0.45 eV on C2, 1.82 eV on C1, 1.89 eV on Al3, 2.21 eV on Al4 and 4.40 eV on Al1, in the growth that favours each. So those differences needn't be site preferences. The P prefers the site of Al2 to that of N1 by 2.04 eV where the host is grown poorest in Al, and the site of Al2 to that of N1 by 1.27 eV where it is poorest in N or C. At saturation the heat on Al2 is −0.76 eV, with chemical potentials, counted from the elements at 0 K, of −1.11 eV for P and −0.39 eV for Al, in equilibrium with elemental C, solid Al₄C₃ from the Materials Project and solid AlP from the Materials Project. With little or no cost even then, it may dissolve far beyond the dilute limit, or form a compound that isn't listed. The host lies 116 meV per atom above its competing phases of other formulas, and is taken as level with them for the chemical potentials, which is a convention: setting them by the host and some of those phases could move a heat by many times that much.", "With the P on Al2, relaxing moves the nearest atoms: 4 C by 0.16 Å inwards on average. The P ends 0.12 Å off the site, and as nearest neighbours has 4 C at 1.75 to 1.94 Å. By the cell's stress and the host's bulk modulus, each atom of P would shrink the crystal by 9.5 Å³, or 86% of a mean atom's volume. For the fixed cell's strain, 0.03 eV has been taken off its energy there. For a large misfit, larger cells changed the heats by up to 0.2 eV in our three tests, and may change them by more. This state has no moments, and no run started with one on the solute.", "On N1 the P would change the volume by +15.2 Å³, and has 4 Al at 2.17 to 2.26 Å. On N2 it would change the volume by +15.6 Å³, and has 4 Al at 2.15 to 2.25 Å. On C2 it would change the volume by +14.0 Å³, and has 5 Al at 2.18 to 2.47 Å. On C1 it would change the volume by +14.0 Å³, and has 6 Al at 2.34 Å.", "With the P on Al4, a check fails. It seems to shift the Fermi level of so small a supercell, which can make its energy far too high. That bears only on a much dearer site's figure.", "No site between the atoms was calculated. Each cell was relaxed again after the P had been pushed 0.3 Å off its place, so that no symmetry could hold it. That gained no more than 0.02 eV. A lower form may still have been missed. Zero-point motion and the entropy of vibrations are left out."]}, "run_times": {"this_property": ["Choice of a supercell: 1 s on 16 vCPUs (AMD EPYC).", "r²SCAN single point (15 atoms, 1,029 k-points): 22 s on 16 vCPUs (AMD EPYC).", "r²SCAN single point, 10 runs: from 18 s (15 atoms, 1,029 k-points) to 3.9 min (105 atoms, 147 k-points) on 16 vCPUs (AMD EPYC), summing to 27 min.", "r²SCAN relaxation in a fixed cell, 24 runs (105 atoms, 24 k-points): from 40 s (5 steps) to 2.0 min (15 steps) on 16 vCPUs (AMD EPYC), summing to 28 min.", "Together these used 15 vCPU-hours.", "Its runs, timed or not, include those on the perfect crystal, but not any shared ones behind its elements' energies and its competing phases."]}}